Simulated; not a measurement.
{"formula": "CoPtBe2", "space_group": "Fm-3m", "property": "plasma frequency and Fermi velocity", "method": {"name": "r²SCAN", "program": "The DFT code and BoltzTraP2 26.3.1", "known_error": "In our tests on 28 metals, its plasma frequencies missed the measured ones by 13% in the median and were mostly too high, most of all in the magnets Fe and FeSn, at 1.7 and 2.6 times the measured."}, "notes": ["BoltzTraP2 interpolated the bands from 290 irreducible k-points. The sums over the Fermi surface are at 300 K, without spin–orbit coupling, averaged over magnetic domains. The plasma frequency is Drude's, unscreened. All electrons are taken to have one mean free path λ, which isn't calculated. Correlations that make electrons heavier are left out.", "These are the figures of the magnetic order that is given, and can change much with that order."], "caution": "The crystal's structure or ground state is in some doubt; see the notes after the results.", "structure": {"cell": {"a": 5.438}, "sites": [["Co", "4a", 0, 0, 0], ["Pt", "4b", 0.5, 0.5, 0.5], ["Be", "8c", 0.25, 0.25, 0.25]], "relaxed_in": "r²SCAN", "starting_structure": "a calculated one from the Materials Project"}, "values": {"plasma_frequency_eV": 5.78, "rms_fermi_velocity_1e5_m_per_s": 7.6, "resistivity_times_mean_free_path_1e-16_ohm_m2": 11.6}, "ground_state": {"method": "r²SCAN", "program": "dft", "energy_above_hull_meV_per_atom": 0, "magnetic_order": "antiferromagnetic"}, "notes_on_the_results": {"notes": ["On their own k-mesh, these sums have 0.22 states per eV and atom at the Fermi level.", "The remaining notes are on the crystal's structure and ground state.", "Only some starts reach its moments, and DFT often gives such a metal moments that the real one lacks, so this one's may not be real."]}, "run_times": {"this_property": ["r²SCAN single point with band energies, 3 runs (8 atoms, 1,323 k-points, spin-polarised): from 8 s (bands at 98 k-points) to 13 s (bands at 320 k-points) on 16 vCPUs (Intel Xeon), summing to 32 s.", "BoltzTraP2, band interpolation and Boltzmann transport, 2 runs (8 atoms, 8 bands): 12 s (98 irreducible k-points) and 12 s (290 irreducible k-points) on 4 vCPUs (AMD EPYC).", "Together these used 10 vCPU-minutes."]}}